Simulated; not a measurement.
{"series": "The ions of Ir(C2H4)₂₋ₙ(CO)ₙ, in the gas", "what_changes": "the number of C2H4 ligands that CO replaces, n", "about": "These values are gathered from the members' own records, and the series may have further members that aren't given here. A pair of members is compared in the methods that have both. The methods disagree on it if two put it in opposite orders, each by more than any stated margin, and it's otherwise too close to tell if one is within that margin. Signs are counted likewise. A percentage is null where the mean size is within the margin. Agreement between methods doesn't show that they're right.", "quantities": [{"quantity": "the vertical ionisation energy, in eV", "methods_and_checks": ["Single points in PySCF, in a triple-zeta basis with diffuse functions (quadruple zeta for CCSD(T)), on ωB97X-D3(BJ) structures, with a shared spin–orbit shift and, unless the value is vertical, zero-point energy. A member may never have been made. The check that follows covers only the members that are marked as within it. On 24 measured vertical ionisation energies of transition metals' compounds (d⁰ and d¹⁰ halides and oxides, metallocenes and two carbonyls), ωB97M-V is off by a mean of 0.22 eV (2.3%), which passes the limit of 5% that was set beforehand, as do its trends."], "members": [{"member": "Ir(C2H4)2", "ωB97M-V": 7.42, "PBE0-D3(BJ)": 7.41, "r²SCAN-D4": 7.47, "B2GP-PLYP-D3(BJ)": 7.65, "CCSD(T)": 7.64}, {"member": "Ir(C2H4)(CO)", "ωB97M-V": 7.87, "PBE0-D3(BJ)": 7.93, "r²SCAN-D4": 8.03, "B2GP-PLYP-D3(BJ)": 8.14, "CCSD(T)": 8.07}, {"member": "Ir(CO)2", "ωB97M-V": 8.36, "PBE0-D3(BJ)": 8.45, "r²SCAN-D4": 8.56, "B2GP-PLYP-D3(BJ)": 8.61, "CCSD(T)": 8.52}], "agreement": {"margin": 0.05, "all methods": {"on_each_member's_sign": {"agree": 3, "disagree": 0}, "on_each_pair's_order": {"agree": 3, "disagree": 0}}, "PBE0-D3(BJ) against ωB97M-V": {"on_each_member's_sign": {"agree": 3, "disagree": 0}, "on_each_pair's_order": {"agree": 3, "disagree": 0}, "mean_difference": 0.0467, "mean_absolute_difference_as_percent_of_the_mean_size": 0.7, "mean_absolute_difference_in_changes_between_members_as_percent_of_their_mean_size": 10.6}, "r²SCAN-D4 against ωB97M-V": {"on_each_member's_sign": {"agree": 3, "disagree": 0}, "on_each_pair's_order": {"agree": 3, "disagree": 0}, "mean_difference": 0.137, "mean_absolute_difference_as_percent_of_the_mean_size": 1.7, "mean_absolute_difference_in_changes_between_members_as_percent_of_their_mean_size": 16.0}, "B2GP-PLYP-D3(BJ) against ωB97M-V": {"on_each_member's_sign": {"agree": 3, "disagree": 0}, "on_each_pair's_order": {"agree": 3, "disagree": 0}, "mean_difference": 0.25, "mean_absolute_difference_as_percent_of_the_mean_size": 3.2, "mean_absolute_difference_in_changes_between_members_as_percent_of_their_mean_size": 4.3}, "CCSD(T) against ωB97M-V": {"on_each_member's_sign": {"agree": 3, "disagree": 0}, "on_each_pair's_order": {"agree": 3, "disagree": 0}, "mean_difference": 0.193, "mean_absolute_difference_as_percent_of_the_mean_size": 2.5, "mean_absolute_difference_in_changes_between_members_as_percent_of_their_mean_size": 6.4}}}, {"quantity": "the adiabatic ionisation energy, in eV", "methods_and_checks": ["Single points in PySCF, in a triple-zeta basis with diffuse functions (quadruple zeta for CCSD(T)), on ωB97X-D3(BJ) structures, with a shared spin–orbit shift and, unless the value is vertical, zero-point energy. A member may never have been made. Each ion has the lowest form that any start reached. Other isomers weren't searched for, and may lie lower. The check that follows covers only the members that are marked as within it. On 23 measured adiabatic ionisation energies of transition metals' compounds (small oxides, carbonyls, Cp compounds and three monofluorides), ωB97M-V is off by a mean of 0.22 eV (2.9%), which passes the limit of 5% that was set beforehand, as do its trends."], "members": [{"member": "Ir(C2H4)2", "note": "With the spin–orbit shift, which the relaxation lacks, the relaxed Ir(C2H4)2⁺ is 0.11 eV higher than at the neutral's structure, so it may not be the lowest form. The triplet of Ir(C2H4)2⁺ lies too close to its singlet to be sure of its spin.", "ωB97M-V": 7.59, "PBE0-D3(BJ)": 7.43, "r²SCAN-D4": 7.46, "B2GP-PLYP-D3(BJ)": 7.42, "CCSD(T)": 7.43}, {"member": "Ir(C2H4)(CO)", "ωB97M-V": 7.76, "PBE0-D3(BJ)": 7.65, "r²SCAN-D4": 7.68, "B2GP-PLYP-D3(BJ)": 7.68, "CCSD(T)": 7.64}, {"member": "Ir(CO)2", "note": "With the spin–orbit shift, which the relaxation lacks, the relaxed Ir(CO)2⁺ is 0.09 eV higher than at the neutral's structure, so it may not be the lowest form. The triplet of Ir(CO)2⁺ lies too close to its singlet to be sure of its spin.", "ωB97M-V": 8.48, "PBE0-D3(BJ)": 8.45, "r²SCAN-D4": 8.51, "B2GP-PLYP-D3(BJ)": 8.52, "CCSD(T)": 8.44}], "agreement": {"margin": 0.05, "all methods": {"on_each_member's_sign": {"agree": 3, "disagree": 0}, "on_each_pair's_order": {"agree": 3, "disagree": 0}}, "PBE0-D3(BJ) against ωB97M-V": {"on_each_member's_sign": {"agree": 3, "disagree": 0}, "on_each_pair's_order": {"agree": 3, "disagree": 0}, "mean_difference": -0.1, "mean_absolute_difference_as_percent_of_the_mean_size": 1.3, "mean_absolute_difference_in_changes_between_members_as_percent_of_their_mean_size": 14.6}, "r²SCAN-D4 against ωB97M-V": {"on_each_member's_sign": {"agree": 3, "disagree": 0}, "on_each_pair's_order": {"agree": 3, "disagree": 0}, "mean_difference": -0.06, "mean_absolute_difference_as_percent_of_the_mean_size": 1.0, "mean_absolute_difference_in_changes_between_members_as_percent_of_their_mean_size": 18.0}, "B2GP-PLYP-D3(BJ) against ωB97M-V": {"on_each_member's_sign": {"agree": 3, "disagree": 0}, "on_each_pair's_order": {"agree": 3, "disagree": 0}, "mean_difference": -0.07, "mean_absolute_difference_as_percent_of_the_mean_size": 1.2, "mean_absolute_difference_in_changes_between_members_as_percent_of_their_mean_size": 23.6}, "CCSD(T) against ωB97M-V": {"on_each_member's_sign": {"agree": 3, "disagree": 0}, "on_each_pair's_order": {"agree": 3, "disagree": 0}, "mean_difference": -0.107, "mean_absolute_difference_as_percent_of_the_mean_size": 1.3, "mean_absolute_difference_in_changes_between_members_as_percent_of_their_mean_size": 13.5}}}, {"quantity": "the adiabatic electron affinity, in eV", "methods_and_checks": ["Single points in PySCF, in a triple-zeta basis with diffuse functions (quadruple zeta for CCSD(T)), on ωB97X-D3(BJ) structures, with a shared spin–orbit shift and, unless the value is vertical, zero-point energy. A member may never have been made. Each ion has the lowest form that any start reached. Other isomers weren't searched for, and may lie lower. The check that follows covers only the members that are marked as within it. On 36 measured adiabatic electron affinities of transition metals' compounds (mostly oxides and carbonyls, with only two halides), ωB97M-V is off by a mean of 0.20 eV (9.8%), which passes the limit of 12% that was set beforehand, as do its trends."], "members": [{"member": "Ir(C2H4)2", "note": "In B2GP-PLYP-D3(BJ) the vertical affinity is above the adiabatic one, by up to 0.14 eV in electronic energy, which a method's own lowest structures and states couldn't give. These are single points on ωB97X-D3(BJ)'s, so at least one of the two values is poor there.", "ωB97M-V": 0.68, "PBE0-D3(BJ)": 0.79, "r²SCAN-D4": 0.82, "B2GP-PLYP-D3(BJ)": 0.94, "CCSD(T)": 0.97}, {"member": "Ir(C2H4)(CO)", "note": "ωB97M-V is 0.41 eV from CCSD(T) for this value, so the main value is unsure.", "ωB97M-V": 1.41, "PBE0-D3(BJ)": 1.66, "r²SCAN-D4": 1.77, "B2GP-PLYP-D3(BJ)": 1.91, "CCSD(T)": 1.82}, {"member": "Ir(CO)2", "note": "ωB97M-V is 0.53 eV from CCSD(T) for this value, so the main value is unsure.", "ωB97M-V": 1.62, "PBE0-D3(BJ)": 2.04, "r²SCAN-D4": 2.26, "B2GP-PLYP-D3(BJ)": 2.37, "CCSD(T)": 2.15}], "agreement": {"margin": 0.05, "all methods": {"on_each_member's_sign": {"agree": 3, "disagree": 0}, "on_each_pair's_order": {"agree": 3, "disagree": 0}}, "PBE0-D3(BJ) against ωB97M-V": {"on_each_member's_sign": {"agree": 3, "disagree": 0}, "on_each_pair's_order": {"agree": 3, "disagree": 0}, "mean_difference": 0.26, "mean_absolute_difference_as_percent_of_the_mean_size": 21.0, "mean_absolute_difference_in_changes_between_members_as_percent_of_their_mean_size": 33.0}, "r²SCAN-D4 against ωB97M-V": {"on_each_member's_sign": {"agree": 3, "disagree": 0}, "on_each_pair's_order": {"agree": 3, "disagree": 0}, "mean_difference": 0.38, "mean_absolute_difference_as_percent_of_the_mean_size": 30.7, "mean_absolute_difference_in_changes_between_members_as_percent_of_their_mean_size": 53.2}, "B2GP-PLYP-D3(BJ) against ωB97M-V": {"on_each_member's_sign": {"agree": 3, "disagree": 0}, "on_each_pair's_order": {"agree": 3, "disagree": 0}, "mean_difference": 0.503, "mean_absolute_difference_as_percent_of_the_mean_size": 40.7, "mean_absolute_difference_in_changes_between_members_as_percent_of_their_mean_size": 52.1}, "CCSD(T) against ωB97M-V": {"on_each_member's_sign": {"agree": 3, "disagree": 0}, "on_each_pair's_order": {"agree": 3, "disagree": 0}, "mean_difference": 0.41, "mean_absolute_difference_as_percent_of_the_mean_size": 33.2, "mean_absolute_difference_in_changes_between_members_as_percent_of_their_mean_size": 25.5}}}, {"quantity": "the peak of the total cross section for ionisation by electrons, in Å²", "methods_and_checks": ["The binary-encounter-Bethe (BEB) model, on PySCF's Hartree–Fock orbitals with its threshold moved to DFT's ionisation energy, or on G₀W₀'s levels from ωB97X-D3(BJ). Both have core potentials beyond Ne. On 1 measured peak cross section of a transition metal's compound, BEB on Hartree–Fock's levels is off by 0.30 Å² (2.0%), but that is too few to judge."], "members": [{"member": "Ir(C2H4)2", "BEB on Hartree–Fock's levels": 17.2, "BEB on G₀W₀'s levels": 20.2}, {"member": "Ir(C2H4)(CO)", "BEB on Hartree–Fock's levels": 14.1, "BEB on G₀W₀'s levels": 16.6}, {"member": "Ir(CO)2", "BEB on Hartree–Fock's levels": 11.1, "BEB on G₀W₀'s levels": 13.3}], "agreement": {"BEB on G₀W₀'s levels against BEB on Hartree–Fock's levels": {"on_each_member's_sign": {"agree": 3, "disagree": 0}, "on_each_pair's_order": {"agree": 3, "disagree": 0}, "mean_difference": 2.57, "mean_absolute_difference_as_percent_of_the_mean_size": 18.2, "mean_absolute_difference_in_changes_between_members_as_percent_of_their_mean_size": 13.1}}}, {"quantity": "the mean static electronic polarisability, in Å³", "methods_and_checks": ["ωB97M-V without its VV10 term, in PySCF, with all electrons in x2c-TZVPPall and diffuse functions. The polarisability is the electronic part alone, from the dipole in small static fields. The check that follows covers only the members that are marked as within it. On 16 measured polarisabilities (of hydrides, halides, three metallocenes and OsO4), ωB97M-V is off by a mean of 0.31 Å³ (3.6%), which passes the limit of 6% that was set beforehand, as do its trends."], "members": [{"member": "Ir(C2H4)2", "ωB97M-V": 13.6}, {"member": "Ir(C2H4)(CO)", "ωB97M-V": 12.6}, {"member": "Ir(CO)2", "ωB97M-V": 11.4}]}]}